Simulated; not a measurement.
{"formula": "Co2ZnGa2", "space_group": "P4/mbm", "property": "optical response and colour of a metal", "method": {"name": "r²SCAN", "program": "dft", "known_error": "In our tests on 21 metals, its reflectance near 633 nm missed the measured one by 4 percentage points in the median, but by 19 to 28 in copper, TiN and AuAl₂, and in an earlier test by 38 in VN."}, "notes": ["The spectrum is that of independent particles, without local fields or spin–orbit coupling. The free electrons' damping isn't calculated, but taken as 0.1 eV. The transitions between bands are smeared by 0.1 eV, and their lifetimes, which would smooth peaks and dips, are left out.", "A reflectance is a flat surface's at normal incidence, and the colour is that of its mirror reflection in daylight. They and ε are means over polarisations. The film is free-standing and has that mean ε, and the sunlight is AM1.5G. The sphere is far smaller than the wavelength, and a value for a range is a mean over photon energy.", "These are the figures of the magnetic order that is given, and can change much with that order. The plasma energy and colour can be far off if the moments are false.", "The lowest plasmon is taken as the first energy at which ε₁ rises through zero with an ε₂ under 2, or under 5 if that zero is sharp. The strongest peak of energy loss can lie far higher. Over 8 eV ε₁ often grazes zero, so the plasmon can be many eV wide, and another zero could have counted. Its energy hasn't been tested against measurement.", "The remaining notes are on the crystal's structure and ground state.", "r²SCAN puts the magnetic metals Cr, Fe and Co too low in energy beside many of their compounds, so one that has been made can seem unstable, most of all where that element is among its competing phases.", "r²SCAN can give a metal moments that are too large, or that the real one lacks, and can choose the wrong order."], "values": {"unscreened_plasma_energy_of_free_electrons_eV": 3.74, "least_unscreened_plasma_energy_over_polarisations_eV": 3.51, "polarisation_of_plasmon_and_onset": "along c", "lowest_plasmon_eV": 15.36, "interband_onset_eV": null, "reflectance_percent": {"450 nm": 44, "550 nm": 52, "633 nm": 52, "650 nm": 51}, "permittivity_at_633_nm": {"ε1": 9.7, "ε2": 23}, "interband_ε2": {"0.5 eV": 50, "0.75 eV": 30, "1 eV": 19, "1.25 eV": 12, "1.5 eV": 11, "2 eV": 23, "3 eV": 12, "5 eV": 19}, "colour_CIELAB": {"L*": 77, "a*": -1, "b*": 7, "C*": 7}, "sunlight_absorbed_by_an_opaque_piece_percent": 50, "daylight_through_a_10_nm_film_percent": 22, "width_of_hyperbolic_range_eV": 0.0, "absorption_of_a_small_sphere_in_water_um2_per_um3": {"400 to 700 nm": 13, "700 to 1350 nm": 6.3}, "mean_interband_ε2_from_800_to_2500_nm": 23}, "structure": {"cell": {"a": 6.471, "c": 3.083}, "sites": [["Co", "4g", 0.1484, 0.6484, 0], ["Zn", "2a", 0, 0, 0], ["Ga", "4h", 0.3503, 0.8503, 0.5]], "relaxed_in": "r²SCAN", "starting_structure": "a calculated one from the Alexandria database"}, "ground_state": {"method": "r²SCAN", "program": "dft", "energy_above_hull_meV_per_atom": 93, "magnetic_order": "ferromagnetic"}, "notes_on_the_results": {"notes": ["The free electrons' plasma energy is 3.74 eV (3.5 across c and 4.2 along c). The plasmon is given for light polarised along c, where the crystal conducts best. That polarisation's ε₁ first rises through zero at 1.12 eV, but with an ε₂ of 9.5 that is too damped to count as a plasmon. The lowest zero that is sharp, or has little loss, is the plasmon at 15.36 eV.", "Up to 8 eV, the mean ε₂ of the transitions between bands has local peaks of 51 at 0.5 eV, 23 at 2.0 eV and 19 at 5.0 eV. For light polarised along c, the ε₂ of the transitions between bands is already over 1 at 0.3 eV, the lowest energy that is looked at, so no onset is given. A clear window, in which it stays under 1 just above the plasmon, is looked for only where the plasmon lies under 5 eV.", "At 633 nm, depending on the polarisation, it reflects 53% across c and 49% along c, a contrast of 4 points.", "Between 0.5 and 5 eV, a small sphere of it in water absorbs with its most prominent peak at 1.24 eV, where its cross-section for each volume is 8.4 μm² per μm³ and ε is 4.2 + 9.1i for the polarisation that absorbs most. By 5 eV that cross-section has risen further, to 28. The sphere's plasmon needs ε₁ near −3.5 and a small ε₂.", "From 4.91 eV to 5.03 eV, ε₁ is negative for one polarisation and positive for another, and that is the widest of several such stretches. But to count as hyperbolic it has to be larger in size than ε₂ in both, and no such range is 0.05 eV wide. Within that stretch it comes nearest at 4.96 eV, where ε is 1.2 + 17i across c and −1.6 + 23i along c."]}, "run_times": {"this_property": ["r²SCAN single point with independent-particle optics (10 atoms, 704 k-points, 176-point k-mesh for the optics, 137 bands, k·p interpolation between the k-points, spin-polarised): 4.1 min on 4 vCPUs (Intel Xeon)."]}}